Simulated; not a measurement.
{"formula": "Sr2Mn2O5", "space_group": "Pbam", "property": "dielectric response", "method": {"name": "r²SCAN+U (U = 1.7 eV on Mn) finite displacements for the vibrations and the Born charges, by forces and Berry phases, and HSE06 perturbation theory for the electronic permittivity, at 0 K, in its magnetic order", "program": "dft", "known_error": "In our tests of this method on magnetic insulators in which HSE06 gave a value, most of them with a U, the electronic permittivity was typically 5% from the measured one (12 crystals, whose mean errors reached 10%), and the static one typically 7% (15, many measured at room temperature, whose mean errors reached 21%)."}, "notes": ["The indices and the reflectance, at normal incidence, hold well below the gap and above the vibrations, and the polarisability is by Clausius and Mossotti's relation. A single permittivity is a mean over directions, and the single index and the reflectance follow from the mean electronic permittivity. The principal indices are listed lowest first, and the birefringence is their spread.", "Tensors have x along a and y in the plane of a and b, and a Born tensor is that of the atom at its site's listed position, with a row for each direction of the field. An element's sites are numbered in the structure's order.", "The listed frequencies are harmonic, at Γ and transverse, with each degenerate set given once. Stability away from Γ wasn't calculated.", "The remaining notes are on the crystal's structure and ground state.", "In our tests on oxides, the gap in r²SCAN with a U missed measured ones by 0.5 eV on average, and was about as often too wide as too narrow.", "r²SCAN+U can choose the wrong magnetic order, or give one to a crystal that really has none."], "caution": "Some of these results are doubtful; see the notes after them.", "structure": {"cell": {"a": 5.519, "b": 10.772, "c": 3.815}, "sites": [["Sr", "4g", 0.2106, 0.1358, 0], ["Mn", "4h", 0.237, 0.3792, 0.5], ["O", "2b", 0, 0, 0.5], ["O", "4g", 0.2112, 0.3961, 0], ["O", "4h", 0.0318, 0.7275, 0.5]], "relaxed_in": "r²SCAN+U (U = 1.7 eV on Mn)", "starting_structure": "a measured one from the Crystallography Open Database"}, "values": {"static_permittivity": 15.4, "electronic_permittivity": 4.88, "ionic_permittivity": 10.5, "refractive_index": 2.21, "principal_refractive_indices": [2.186, 2.21, 2.23], "birefringence": 0.044, "reflectance_below_the_gap": 0.142, "electronic_polarisability_Å3_per_formula_unit": 15.3, "static_permittivity_tensor": [[16.6, 0, 0], [0, 14.9, 0], [0, 0, 14.5]], "electronic_permittivity_tensor": [[4.88, 0, 0], [0, 4.78, 0], [0, 0, 4.97]], "born_charges_e": [{"site": "Sr", "mean": 2.51, "tensor": [[2.57, 0.59, 0], [0.03, 2.56, 0], [0, 0, 2.4]]}, {"site": "Mn", "mean": 3.51, "tensor": [[3.15, 0.93, 0], [1.39, 2.89, 0], [0, 0, 4.48]]}, {"site": "O1", "mean": -2.85, "tensor": [[-3.35, 1.27, 0], [2.19, -3.45, 0], [0, 0, -1.75]]}, {"site": "O2", "mean": -2.5, "tensor": [[-1.48, 0.19, 0], [0.04, -1.67, 0], [0, 0, -4.35]]}, {"site": "O3", "mean": -2.09, "tensor": [[-2.57, -0.62, 0], [-0.56, -2.05, 0], [0, 0, -1.66]]}], "infrared_active_frequencies_cm-1": [113, 138, 151, 171, 190, 193, 204, 222, 236, 242, 320, 330, 344, 363, 366, 392, 421, 556, 556, 563, 628, 646], "permittivity_that_each_adds": [0.02, 0.76, 1.24, 1.17, 0.68, 0.24, 0.19, 0.03, 0.03, 0.03, 1.08, 1.18, 0.09, 1.38, 0.23, 0.06, 0.03, 0.18, 0.52, 1.03, 0.0, 0.29], "other_optical_frequencies_cm-1": [86, 103, 109, 124, 127, 136, 155, 186, 187, 187, 190, 212, 225, 245, 263, 316, 324, 341, 344, 350, 362, 384, 396, 436, 541, 552, 554, 563, 645], "highest_polar_longitudinal_frequency_cm-1": 768}, "ground_state": {"method": "r²SCAN+U", "program": "dft", "energy_above_hull_meV_per_atom": 0, "magnetic_order": "antiferromagnetic"}, "notes_on_the_results": {"notes": ["Perturbation theory here doesn't take r²SCAN with spin, so the electronic permittivity is HSE06's, on the same structure. The field's k-mesh was a little too coarse. So HSE06's response is corrected by half of the change that PBEsol+U shows from that mesh to a converged one, since HSE06's electronic permittivity changed by about that share in our tests. Uncorrected, the mean electronic permittivity is 4.81.", "Of the 10.5 that the ions add to the mean permittivity, 1.38 comes from the vibration at 363 cm⁻¹ (kinetic energy 74% O and 26% Mn), 1.24 from that at 151 cm⁻¹ (70% Sr and 20% O) and 1.18 from that at 330 cm⁻¹ (67% O and 33% Mn). The lowest vibration that adds 0.1 or more is at 138 cm⁻¹ (64% Sr, 25% O and 11% Mn), and adds 0.76. The polar vibrations' mean frequency, weighted by what each adds and taken over inverse squares, is 225 cm⁻¹.", "The lowest optical vibration's kinetic energy is 77% Sr and 16% Mn, and the highest one's 88% O and 11% Mn.", "The structure's symmetry forbids piezoelectricity.", "For comparison, the crystal was relaxed again and calculated wholly in PBEsol, with a U of 3.9 eV on Mn. Its volume there is 1.2% smaller. That gives a mean electronic permittivity of 5.99 and a static one of 17.2, with the lowest vibration at 82 cm⁻¹. That relaxation, and any run in PBEsol with phonons or Berry phases, count in this record's times, but not in its values."]}, "run_times": {"this_property": ["r²SCAN+U finite-difference Γ-point phonons with their ground state (36 atoms, 36 k-points, spin-polarised): 23 min on 16 vCPUs (AMD EPYC).", "r²SCAN+U single point with Berry-phase polarisation, 19 runs (36 atoms, 72 k-points, spin-polarised): 1.9 to 6.4 min each on 16 vCPUs (AMD EPYC), summing to 93 min.", "HSE06 single point (36 atoms, 12 k-points, spin-polarised): 3.5 min on 16 vCPUs (AMD EPYC).", "HSE06 DFPT permittivity and Born charges with their ground state (36 atoms, 12 k-points, spin-polarised): 33 min on 32 vCPUs (AMD EPYC).", "PBEsol+U single point, 2 runs (36 atoms, 24 k-points, spin-polarised): 14 to 18 s each on 4 vCPUs (AMD EPYC).", "PBEsol+U single point, 2 runs (36 atoms, 96 k-points, spin-polarised): 13 to 18 s each on 16 vCPUs (AMD EPYC).", "PBEsol+U search for the lowest filling of the orbitals (36 atoms, 8 k-points, spin-polarised, light settings): 10 s on 4 vCPUs (AMD EPYC).", "PBEsol+U single point with band energies, 4 runs (36 atoms, 96 k-points, spin-polarised): from 26 s (bands at 15 k-points) to 39 s (bands at 59 k-points) on 16 vCPUs (AMD EPYC), summing to 2.1 min.", "PBEsol+U DFPT permittivity and Born charges with their ground state, 2 runs (36 atoms, spin-polarised): 2.5 min (12 k-points) and 8.9 min (36 k-points, 144-point k-mesh for the field's response in a reduced basis) on 16 vCPUs (AMD EPYC).", "PBEsol+U relaxation (36 atoms, 24 k-points, spin-polarised, 6 steps): 16 s on 16 vCPUs (AMD EPYC).", "PBEsol+U DFPT Γ-point phonons, permittivity and Born charges with their ground state (36 atoms, 36 k-points, 144-point k-mesh for the field's response in a reduced basis, spin-polarised): 42 min on 16 vCPUs (AMD EPYC).", "Together these used 65 vCPU-hours."]}}